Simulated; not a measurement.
{"material": "amorphous SiO₂/largely crystalline HfO₂ with an oxide layer of 75% Ge and 25% Nb", "family": "dipole layers between amorphous silica and largely crystalline hafnia", "design": {"dopant": "Nb", "codopant": "Ge", "share": 75}, "added_cations_1e14_per_cm2": {"Ge": 5.44, "Nb": 1.81}, "method": "Learned potentials made this structure. NEP89 quenched the two films, and PET-MAD relaxed them, and then, with every mass set to 25 u, melted the middle of the stack at 5000 K, held it at 3200 K for 4.5 ps, cooled it to 1400 K in 9 ps and then to 100 K, and relaxed it. r²SCAN at 500 eV (PAW, Γ point, dipole correction) then relaxed it for up to 12 steps, towards 0.12 eV/Å. Atoms tagged 0 stayed where the potentials put them, and those tagged 2 moved as one body. The undoped stacks' and crystalline oxides' values were calculated beforehand in the DFT code, with the same PAW files. A threshold shift is the vacuum step of a blank, which is the same stack with a layer of HfO₂, less this stack's.", "check_against_measurements": "This method missed its check: for six elements, differences between mean shifts were 0.32 V off, where 0.25 was allowed and predicting no change gives 0.44. That supports a large change's direction, and not its size. The other quantities are unchecked. No measured shift was compared for Ge. No measured shift was compared for Nb.", "limits": "There is no silicon channel, gate metal or fixed charge, and the layer was put at the interface by hand. The potentials have no explicit long-range electrostatics. PET-MAD's energies favour large dipoles more than r²SCAN's do, so it probably exaggerates differences between layers. The slab's free faces can set its gap. The melt's height is fixed by an assumed volume for each oxide, which the added thickness mostly repeats.", "note": "This is one small glass. Its step scatters from glass to glass by 0.6 to 1.2 V, depending on the layer, so only the mean of many is a prediction. A state's shares are as the DFT code divides it among the atoms, and another division would give other shares.", "zero_of_the_shifts": "The blank only adds HfO₂ to HfO₂, which should shift nothing, yet its vacuum step lies 0.26 ± 0.05 V from that of the stack with no layer, for an unknown cause. So the zero of these shifts is unsure by about that much, and those from the blank were mostly more negative than the measured ones. This layer's mean shift is negative from the blank and positive from the stack with no layer, so the calculation doesn't show which way it moves a threshold.", "threshold_shift_of_all_cells_V": {"mean": -0.084, "standard_error": 0.078, "cells": 128, "mean_from_the_stack_with_no_layer": 0.18}, "r2SCAN": {"vacuum_step_hafnia_less_silica_eV": -0.595, "slab_gap_eV": 2.501, "highest_filled_state_shares": {"O": 0.92, "Si": 0.0, "Hf": 0.08, "Ge": 0.0, "Nb": 0.0}, "lowest_empty_state_shares": {"O": 0.3, "Si": 0.01, "Hf": 0.04, "Ge": 0.01, "Nb": 0.64}, "threshold_shift_V": -1.328, "largest_force_left_eV_per_angstrom": 0.063, "dopants": {"Ge": {"effective_coordination_number": 3.93, "oxygen_bond_angstrom": 1.769, "share_of_its_oxygens_on_Si": 0.24, "share_of_its_oxygens_on_Hf": 0.52}, "Nb": {"effective_coordination_number": 4.52, "oxygen_bond_angstrom": 1.926, "share_of_its_oxygens_on_Si": 0.3, "share_of_its_oxygens_on_Hf": 0.6}}, "Si_O_Si_bridges": 43, "oxygens_on_one_Si": 10, "O_O_bonds": 0}, "structure_from_the_learned_potentials": {"cell_angstrom": [10.5, 10.5, 29.0], "elements": "O O O O O Si O Si O O O O Si O Si O Si O Si O O O O Si O Si Si Si O Si O O O Si O Si Si O Si Si O O Si O O Si O Si O O O O O O O Si Si O O O O Si O O O O O O Si O O Si O O O O Hf O Hf Hf Hf Hf O O O O O O O Hf O O O O O O Hf O Hf Hf O O O O O O Hf O O O O Hf O Hf O O O Hf O Hf O O O O Hf O O O O O Hf Hf Hf O O Hf Hf O O Hf O Hf Hf Hf O Ge Nb O O Ge O Ge O O O O O O O O O O O O O Ge Ge Ge Nb", "tags": "1110100010101001100111111110100100011111110100100011001110100000010000101121112222212122212111212212111121221121212122222211221222121111121121121111111111111111111111111", "positions_angstrom": [[4.577, 1.56, 10.36], [2.099, 7.812, 9.744], [5.828, 5.436, 11.543], [7.817, 4.798, 7.867], [0.828, 3.408, 16.23], [1.522, 1.25, 6.116], [5.402, 3.393, 7.61], [4.64, 0.647, 6.247], [6.033, 9.791, 12.533], [2.52, 8.545, 5.296], [4.148, 4.934, 9.628], [1.077, 5.396, 6.597], [4.643, 0.278, 9.351], [9.558, 6.74, 7.828], [8.636, 4.002, 6.71], [9.569, 0.972, 9.36], [2.096, 2.501, 15.848], [3.071, 0.876, 6.002], [10.462, 2.067, 8.469], [4.632, 7.573, 10.943], [1.978, 8.281, 12.32], [7.497, 6.513, 9.697], [2.817, 9.348, 14.883], [9.937, 5.304, 11.29], [0.302, 1.345, 11.644], [1.092, 8.112, 10.978], [5.782, 8.716, 11.277], [1.106, 8.886, 6.013], [8.491, 5.578, 12.005], [4.436, 5.568, 5.615], [0.708, 10.421, 5.553], [0.762, 2.916, 9.594], [4.964, 9.688, 5.613], [10.241, 6.297, 6.408], [1.336, 2.779, 5.51], [7.508, 10.313, 13.042], [4.343, 5.911, 10.961], [8.472, 0.117, 11.763], [3.84, 1.894, 11.776], [9.831, 0.301, 10.853], [2.993, 5.713, 11.846], [9.628, 5.011, 9.745], [2.011, 4.146, 6.143], [0.047, 9.329, 10.706], [1.316, 8.785, 7.64], [4.153, 4.334, 8.094], [2.531, 2.808, 11.529], [5.995, 3.208, 6.086], [0.04, 7.7, 5.63], [4.352, 5.691, 7.236], [0.373, 6.644, 11.335], [0.197, 4.022, 11.887], [7.597, 3.036, 5.98], [9.241, 5.176, 5.741], [3.146, 10.132, 9.287], [0.965, 2.765, 11.18], [7.204, 6.266, 11.285], [9.753, 3.099, 7.452], [7.075, 7.812, 11.726], [5.626, 4.54, 5.221], [3.855, 8.33, 7.535], [4.02, 8.399, 5.905], [4.667, 7.1, 5.169], [5.421, 1.825, 5.481], [1.115, 1.322, 7.661], [5.699, 9.691, 9.972], [2.792, 3.655, 7.496], [5.012, 0.698, 7.831], [2.661, 8.774, 8.557], [3.067, 4.83, 5.101], [4.771, 2.629, 12.892], [8.626, 5.834, 8.796], [9.147, 0.862, 16.404], [0.99, 5.138, 14.212], [2.215, 2.043, 23.898], [7.892, 2.6, 18.816], [3.803, 9.568, 19.762], [2.348, 8.428, 20.222], [7.465, 8.441, 23.471], [2.213, 5.855, 22.376], [0.465, 8.442, 23.474], [0.465, 3.19, 23.473], [7.465, 6.968, 22.083], [8.954, 5.472, 20.033], [0.464, 9.692, 21.889], [7.429, 0.136, 18.168], [0.465, 1.719, 22.083], [5.716, 7.296, 23.897], [0.465, 4.442, 21.89], [5.798, 6.837, 18.325], [9.213, 9.735, 23.844], [5.929, 4.68, 15.341], [2.375, 5.606, 20.302], [9.891, 5.764, 16.836], [9.214, 2.043, 23.897], [3.324, 0.45, 12.378], [3.965, 8.441, 23.474], [7.464, 1.718, 22.083], [5.944, 1.553, 18.651], [5.714, 5.854, 22.375], [5.614, 3.158, 19.777], [0.572, 7.456, 18.591], [5.811, 5.695, 20.104], [7.901, 6.917, 15.227], [2.214, 7.294, 23.899], [4.814, 7.446, 16.604], [5.714, 0.605, 22.373], [9.214, 7.294, 23.898], [4.499, 0.183, 18.02], [3.172, 2.87, 19.016], [3.962, 4.44, 21.892], [9.42, 1.171, 18.438], [7.464, 9.692, 21.887], [0.511, 9.101, 19.916], [3.963, 9.691, 21.89], [2.684, 8.92, 17.564], [2.212, 9.736, 23.847], [2.214, 0.606, 22.374], [0.465, 6.969, 22.084], [9.215, 0.606, 22.372], [5.714, 2.045, 23.898], [5.714, 4.486, 23.849], [0.328, 2.453, 18.943], [7.322, 5.356, 17.7], [7.464, 3.19, 23.474], [3.965, 1.718, 22.084], [9.053, 0.272, 20.24], [3.964, 6.967, 22.087], [7.462, 4.442, 21.89], [2.212, 4.485, 23.85], [7.351, 4.235, 19.79], [9.215, 5.855, 22.374], [7.476, 9.341, 19.779], [3.428, 6.615, 14.239], [5.786, 0.345, 20.26], [5.254, 2.703, 14.804], [3.833, 4.53, 19.783], [9.214, 4.484, 23.847], [2.243, 1.421, 17.04], [9.205, 6.694, 18.521], [5.715, 9.736, 23.846], [3.797, 5.729, 16.058], [4.246, 9.516, 16.359], [3.965, 3.19, 23.474], [8.355, 9.464, 14.243], [7.56, 5.283, 15.861], [1.908, 6.575, 13.257], [0.351, 10.267, 18.365], [0.051, 7.462, 13.828], [1.298, 7.936, 17.064], [6.329, 1.95, 16.466], [1.894, 1.744, 18.776], [10.232, 8.49, 16.316], [1.846, 1.682, 14.453], [2.274, 0.54, 20.065], [7.561, 7.85, 18.232], [6.285, 9.534, 16.052], [9.171, 8.192, 20.058], [2.035, 6.461, 16.465], [8.742, 4.17, 15.154], [4.364, 0.862, 15.082], [7.127, 1.112, 14.027], [3.476, 3.498, 15.618], [4.383, 5.318, 17.942], [5.461, 8.375, 19.548], [10.414, 4.716, 15.552], [9.312, 7.983, 14.868], [2.944, 0.354, 14.068], [7.439, 0.454, 15.893]]}, "structure_after_r2SCAN": {"cell_angstrom": [10.5, 10.5, 29.0], "elements": "O O O O O Si O Si O O O O Si O Si O Si O Si O O O O Si O Si Si Si O Si O O O Si O Si Si O Si Si O O Si O O Si O Si O O O O O O O Si Si O O O O Si O O O O O O Si O O Si O O O O Hf O Hf Hf Hf Hf O O O O O O O Hf O O O O O O Hf O Hf Hf O O O O O O Hf O O O O Hf O Hf O O O Hf O Hf O O O O Hf O O O O O Hf Hf Hf O O Hf Hf O O Hf O Hf Hf Hf O Ge Nb O O Ge O Ge O O O O O O O O O O O O O Ge Ge Ge Nb", "tags": "1110100010101001100111111110100100011111110100100011001110100000010000101121112222212122212111212212111121221121212122222211221222121111121121121111111111111111111111111", "positions_angstrom": [[4.571, 1.64, 10.263], [2.121, 7.788, 9.72], [5.872, 5.462, 11.533], [7.817, 4.798, 7.867], [1.071, 3.48, 16.14], [1.522, 1.25, 6.116], [5.402, 3.393, 7.61], [4.64, 0.647, 6.247], [6.095, 9.808, 12.564], [2.52, 8.545, 5.296], [4.194, 4.944, 9.617], [1.077, 5.396, 6.597], [4.638, 0.298, 9.348], [9.558, 6.74, 7.828], [8.636, 4.002, 6.71], [9.579, 0.966, 9.34], [2.335, 2.579, 15.718], [3.071, 0.876, 6.002], [10.462, 2.067, 8.469], [4.682, 7.602, 10.934], [2.056, 8.306, 12.252], [7.515, 6.539, 9.693], [3.0, 9.365, 14.772], [9.965, 5.319, 11.285], [0.328, 1.34, 11.621], [1.114, 8.099, 10.957], [5.822, 8.754, 11.295], [1.106, 8.886, 6.013], [8.525, 5.608, 12.005], [4.436, 5.568, 5.615], [0.708, 10.421, 5.553], [0.763, 2.919, 9.586], [4.964, 9.688, 5.613], [10.241, 6.297, 6.408], [1.336, 2.779, 5.51], [7.58, 10.359, 13.019], [4.404, 5.94, 10.93], [8.489, 0.126, 11.695], [3.887, 1.953, 11.707], [9.864, 0.296, 10.825], [3.035, 5.738, 11.78], [9.616, 5.005, 9.747], [2.011, 4.146, 6.143], [0.082, 9.329, 10.685], [1.316, 8.785, 7.64], [4.153, 4.334, 8.094], [2.549, 2.837, 11.506], [5.995, 3.208, 6.086], [0.04, 7.7, 5.63], [4.352, 5.691, 7.236], [0.395, 6.652, 11.289], [0.202, 4.019, 11.878], [7.597, 3.036, 5.98], [9.241, 5.176, 5.741], [3.148, 10.132, 9.286], [0.98, 2.77, 11.174], [7.245, 6.297, 11.286], [9.753, 3.099, 7.452], [7.12, 7.847, 11.713], [5.626, 4.54, 5.221], [3.855, 8.33, 7.535], [4.02, 8.399, 5.905], [4.667, 7.1, 5.169], [5.421, 1.825, 5.481], [1.115, 1.322, 7.661], [5.704, 9.748, 10.005], [2.792, 3.655, 7.496], [5.012, 0.698, 7.831], [2.661, 8.774, 8.557], [3.067, 4.83, 5.101], [4.865, 2.681, 12.776], [8.626, 5.834, 8.796], [9.398, 1.003, 16.262], [1.245, 5.155, 14.106], [2.506, 2.132, 23.741], [8.154, 2.7, 18.649], [4.091, 9.627, 19.634], [2.638, 8.49, 20.092], [7.756, 8.529, 23.314], [2.504, 5.943, 22.219], [0.755, 8.53, 23.317], [0.756, 3.279, 23.316], [7.756, 7.056, 21.926], [9.233, 5.568, 19.88], [0.755, 9.781, 21.732], [7.691, 0.24, 17.996], [0.756, 1.808, 21.926], [6.006, 7.384, 23.74], [0.756, 4.531, 21.734], [6.063, 6.927, 18.177], [9.503, 9.823, 23.688], [6.171, 4.721, 15.192], [2.668, 5.654, 20.135], [10.146, 5.866, 16.688], [9.504, 2.132, 23.74], [3.434, 0.482, 12.284], [4.256, 8.529, 23.317], [7.754, 1.806, 21.926], [6.18, 1.665, 18.524], [6.005, 5.943, 22.218], [5.915, 3.238, 19.702], [0.858, 7.544, 18.435], [6.084, 5.78, 19.942], [8.067, 6.996, 15.133], [2.505, 7.382, 23.742], [5.039, 7.515, 16.472], [6.004, 0.694, 22.216], [9.505, 7.382, 23.742], [4.763, 0.238, 17.893], [3.547, 2.878, 18.842], [4.253, 4.529, 21.735], [9.716, 1.302, 18.293], [7.755, 9.78, 21.73], [0.815, 9.192, 19.763], [4.253, 9.779, 21.733], [2.926, 9.002, 17.428], [2.503, 9.824, 23.69], [2.504, 0.694, 22.217], [0.756, 7.057, 21.927], [9.505, 0.694, 22.215], [6.005, 2.133, 23.741], [6.004, 4.575, 23.692], [0.654, 2.548, 18.82], [7.569, 5.435, 17.556], [7.755, 3.278, 23.317], [4.255, 1.807, 21.927], [9.312, 0.389, 20.074], [4.255, 7.056, 21.93], [7.753, 4.53, 21.733], [2.502, 4.574, 23.693], [7.63, 4.328, 19.646], [9.505, 5.943, 22.218], [7.762, 9.444, 19.628], [3.757, 6.654, 14.069], [6.087, 0.428, 20.104], [5.486, 2.724, 14.658], [4.127, 4.589, 19.631], [9.505, 4.572, 23.69], [2.506, 1.478, 16.889], [9.483, 6.799, 18.387], [6.006, 9.824, 23.69], [4.05, 5.803, 15.918], [4.485, 9.59, 16.236], [4.255, 3.278, 23.318], [8.515, 9.556, 14.181], [7.781, 5.337, 15.726], [2.129, 6.642, 13.25], [0.614, 10.365, 18.214], [0.181, 7.445, 13.765], [1.537, 8.047, 16.897], [6.524, 2.028, 16.36], [2.204, 1.81, 18.624], [10.432, 8.591, 16.207], [2.037, 1.743, 14.344], [2.544, 0.596, 19.911], [7.827, 7.938, 18.099], [6.515, 9.605, 15.951], [9.459, 8.3, 19.904], [2.273, 6.595, 16.224], [8.985, 4.249, 15.022], [4.553, 0.901, 14.943], [7.237, 1.2, 13.952], [3.712, 3.547, 15.479], [4.643, 5.392, 17.787], [5.741, 8.447, 19.416], [10.651, 4.776, 15.443], [9.48, 8.049, 14.795], [3.1, 0.388, 13.983], [7.676, 0.532, 15.846]]}, "run_times": ["melt and quench of 2 cells with the learned potential PET-MAD, 64 runs (169 atoms): 3,325 to 6,371 s each on 4 vCPUs (AMD EPYC, Intel Xeon).", "r²SCAN relaxation, 128 runs (169 atoms): 109 to 1,990 s each on 16 vCPUs (AMD EPYC, Intel Xeon).", "HSE06 single point, 4 runs (169 atoms): 419 to 728 s each on 16 vCPUs (AMD EPYC, Intel Xeon)."]}